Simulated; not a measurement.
{"formula": "Cu2Al2SeS3", "space_group": "C2", "property": "point defect", "of": {"defect": "S vacancy", "site": ["S", "4c", 0.2501, 0.2652, 0.7413]}, "method": {"name": "HSE06 supercell at one k-point, with the atoms held where r²SCAN left them after a search in PBEsol, and corrected for its size", "program": "VASP 6.6.1, with our DFT code for the band gap and the permittivities, and pydefect 0.10.1 for the correction", "known_error": "Seven anion vacancies' levels were 0.5 eV from measured ones on average."}, "notes": ["Only the nearest neighbours are listed, so longer bonds may be left out.", "The remaining notes are on the crystal's structure and ground state.", "r²SCAN puts Cu's and Ag's filled d levels too high, so such a compound's gap is typically 0.6 to 1.1 eV too narrow, and can close."], "caution": "Some of these results are doubtful; see the notes after them.", "structure": {"cell": {"a": 11.871, "b": 5.365, "c": 5.369, "beta": 116.57}, "sites": [["Cu", "4c", 0.1321, 0, 0.8676], ["Al", "4c", 0.1274, 0.5205, 0.3839], ["Se", "2a", 0, 0.2625, 0], ["S", "2b", 0, 0.7578, 0.5], ["S", "4c", 0.2501, 0.2652, 0.7413]], "relaxed_in": "r²SCAN", "starting_structure": "a calculated one from the Open Quantum Materials Database"}, "values": {"host_band_gap_eV": 2.85, "stable_charges": [2, 0, -1], "further_charges_may_be_stable": true, "transition_levels": [{"charges": "+2/0", "above_valence_band_eV": 0.5, "below_conduction_band_eV": 2.35}, {"charges": "0/-1", "above_valence_band_eV": 2.01, "below_conduction_band_eV": 0.84}]}, "ground_state": {"method": "r²SCAN", "program": "our DFT code", "energy_above_hull_meV_per_atom": 5, "magnetic_order": "none"}, "notes_on_the_results": {"notes": ["Charges from +2 to −4 were calculated, in a supercell of 48 atoms whose images lie 10.0 Å apart. There, at one mean-value k-point, away from Γ, VASP relaxed 21 defect structures with PBEsol, and then, with r²SCAN, the best at each charge that the defect held. A relaxation stops, often at its first step in the second functional, once it is predicted to gain under 4 meV more in the first or 8 meV in the second, and that gain is counted. One that runs out of steps may have up to 50 meV left. The size correction (after Kumagai and Oba) uses a static permittivity of 8.1 to 8.4 by axis. Of two sites it is on the one that is lowest at a charge of +2, by 0.03 eV in PBEsol. Its other charges were started only there, and on another site its levels may differ.", "VASP then ran HSE06 on five of the defect's structures and on the perfect cell, with the atoms held. Those are the states that were stable in r²SCAN or might become so, and the hybrid hasn't tested any other charge. The valence-band top is the perfect cell's highest level, moved by r²SCAN's step from its k-point to the true top, and the gap of 2.8 eV is HSE06's by our DFT code.", "As the Fermi level rises through the gap, the defect's charge seems to go from +2 to 0, then −1. (+2/0) lies 0.50 eV above the valence-band top and 2.35 eV below the conduction-band bottom. It takes more than one electron at once (negative U), and there the charge +1 lies 1.17 eV higher. (0/−1) lies 2.01 eV above the valence-band top and 0.84 eV below the conduction-band bottom.", "Counting from the valence-band top, the study from r²SCAN's energies, in the same gap, has (+2/0) at 0.52 eV; (0/−1) at 2.08 eV.", "At a charge of +2, one Al atom nearby moves 1.1 Å away from the site, and then has 2 S at 2.21 Å and 1 Se at 2.33 Å, while one other Al atom moves 1.1 Å away from the site. At a charge of 0, its 2 nearest Al (at first 2.27 Å away) move about 0.3 Å inwards, and its 2 nearest Cu (at first 2.30 Å away) move about 0.85 Å inwards. At a charge of −1, with one unpaired electron and 69% of the atoms' spin on two Al, two Cu and one Se, one Cu atom nearby moves 1.1 Å towards the site, and then has 1 Cu at 2.38 Å, 2 Al at 2.53 to 2.62 Å, 1 Se at 2.55 Å and 1 S at 2.85 Å, while one other Cu atom moves 1.0 Å towards the site.", "The study in r²SCAN has these doubts, which the hybrid hasn't tested. A separate search, for the crystal's doping limits, found this defect lower, with a formation energy at the valence-band top of 6.79 eV at a charge of −2, though perhaps on another site. So a stable charge or a level may be missing or wrong here.", "HSE06 often makes so wide a gap too narrow, by a few tenths of an eV or, in the widest, by over 2 eV, so levels may lie further from one edge or both than is given, and one just inside the true gap may be missed."]}, "run_times": {"this_property": ["Our DFT code, r²SCAN single point (8 atoms, 60 k-points): 7 s on 4 vCPUs (AMD EPYC).", "Our DFT code, HSE06 single point with band energies (8 atoms, 60 k-points, bands at 2 k-points): 55 s on 16 vCPUs (AMD EPYC).", "Our DFT code, r²SCAN single point with band energies (8 atoms, 128 k-points, bands at 4 k-points): 12 s on 4 vCPUs (AMD EPYC).", "Our DFT code, r²SCAN DFPT Γ-point phonons, permittivity and Born charges with their ground state (8 atoms, 96 k-points, further k-points of its own for the field's response): 36 s on 16 vCPUs (AMD EPYC).", "pydefect, finite-size charge corrections, 28 runs: 2 to 4 s each on 4 vCPUs, summing to 74 s.", "Its runs, timed or not, include those on the perfect crystal, and the semilocal search for the defect's structures."]}}